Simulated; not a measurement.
{"formula": "Ta3Ni5Sb5", "space_group": "C2", "property": "refractive index and optical absorption", "method": {"name": "r²SCAN by independent particles, moved to HSE06's gap, without excitons, local fields, phonons or spin–orbit coupling", "program": "dft", "known_error": "In our tests on 54 crystals with direct gaps over 1.2 eV, it missed the refractive index measured below the gap by 3% on average, while Abbe numbers were about a quarter too high, and absorption near the edge was often only half the measured."}, "notes": ["If p, d or f levels of Sb form a band edge, spin–orbit coupling mixes them, which can brighten a weak or forbidden transition, though not one that parity forbids, and can shrink the spread between polarisations.", "The onsets share the error of HSE06's gap. In our tests on eight compounds of Cr, Fe, Co or Ni without moments, HSE06's gap was always wider than the measured one, by 0.5 to 2.3 eV, about as much as it lay above plain r²SCAN's.", "Coordinates of k are in the reciprocal axes of the conventional cell."], "caution": "The crystal's structure or ground state is in some doubt; see the notes after the results.", "values": {"refractive_index_at_long_wavelengths": 4.27, "electronic_permittivity": 18.2, "refractive_index_at_589_nm": 5.09, "refractive_index_at_589_nm_by_polarisation": {"at 29° from a": 4.87, "at 16° from c": 5.21, "along b": 5.2}, "birefringence_at_long_wavelengths": 0.048, "birefringence_at_589_nm": 0.34, "abbe_number": null, "onset_of_direct_absorption_at_1_per_μm_eV": 1.24, "onset_above_band_gap_eV": 0.48, "onset_of_direct_absorption_at_10_per_μm_eV": 1.58, "direct_absorption_at_589_nm_per_μm": 42, "efficiency_of_an_ideal_solar_cell_0.5_μm_thick_by_direct_absorption_percent": 17.2}, "structure": {"cell": {"a": 13.029, "b": 5.945, "c": 9.246, "beta": 134.89}, "sites": [["Ta", "2a", 0, 0, 0], ["Ta", "4c", 0.1973, 0.993, 0.7983], ["Ni", "2b", 0, 0.2108, 0.5], ["Ni", "4c", 0.1092, 0.7587, 0.9156], ["Ni", "4c", 0.1968, 0.243, 0.2796], ["Sb", "2a", 0, 0.5012, 0], ["Sb", "4c", 0.1145, 0.9893, 0.407], ["Sb", "4c", 0.1781, 0.4927, 0.7752]], "relaxed_in": "r²SCAN", "starting_structure": "a calculated one from the Open Quantum Materials Database"}, "ground_state": {"method": "r²SCAN", "program": "dft", "energy_above_hull_meV_per_atom": 0, "magnetic_order": "none"}, "notes_on_the_results": {"notes": ["Every transition is moved up by 0.29 eV, which makes the least direct gap 1.08 eV, as in HSE06. The band gap in HSE06 is 0.76 eV, and without phonons nothing is absorbed between the two.", "The transition across r²SCAN's least direct gap, at a point near k = (0.5, 0, −0.6), is weak: its Kane energy 2|p|²/m is 0.03 eV, as a mean over polarisations. The first transition at that point whose mean Kane energy is 1 eV or more lies 1.28 eV higher.", "Some polarisation reaches 1 per μm at 1.22 eV, and at 1.32 eV all of them do, a spread of 0.09 eV. The first polarisation lies along b and the last at 66° from a, 90° apart.", "Up to 8 eV, the mean ε₂, smoothed by 0.1 eV, has a peak of 21 at 2.7 eV.", "Light of 589 nm lies above the direct gap, so the index there is the real part of a complex one, which we haven't tested and which can change fast with the wavelength. The mean index doesn't rise from 656 nm to 486, where it is 5.59 and 4.39, so it has no Abbe number.", "Sunlight (AM1.5G) offers 56.8 mA/cm² above the band gap of 0.76 eV, of which a film 500 nm thick on a mirror, with no reflection at its front, absorbs 39.5 by direct transitions. With only the radiative loss of a perfect absorber with that gap, a film's efficiency would be 17.2%. With so indirect a gap a real film also absorbs with a phonon's help, as silicon does, and could be far more efficient.", "The remaining notes are on the crystal's structure and ground state.", "Without spin–orbit coupling, a narrow gap in r²SCAN of a compound of Sb, Te, Hg or Tl can be too wide as well as too narrow."]}, "run_times": {"this_property": ["HSE06 single point with band energies (13 atoms, 75 k-points, bands at 8 k-points): 93 s on 16 vCPUs (AMD EPYC).", "r²SCAN single point with independent-particle optics (13 atoms, 144 k-points, 72-point k-mesh for the optics, 192 bands, k·p interpolation between the k-points): 4.7 min on 4 vCPUs (Intel Xeon).", "r²SCAN single point with independent-particle optics (13 atoms, 144 k-points, 1 k-point for the optics, 59 empty bands): 2.9 min on 4 vCPUs (Intel Xeon).", "Together these used 55 vCPU-minutes."]}}